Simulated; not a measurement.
{"formula": "Hf6C5O", "space_group": "C2/m", "property": "electric field gradients and quadrupole couplings", "method": {"name": "r²SCAN", "program": "dft", "known_error": "In our tests on 74 crystals, 83 quadrupole couplings of various elements lay typically 10% from the measured ones, and within 25% four times in five, though small ones can be far off."}, "notes": ["The gradients are for atoms at rest. Vzz is the tensor's principal value of largest size. A coupling is the size of eQVzz/h, for the isotope's tabulated quadrupole moment Q (Stone, IAEA, INDC(NDS)-0833, 2021). A site's number counts its element's sites in the structure's order.", "Spin–orbit coupling is left out, which can move the gradients at and beside Hf. In our tests it moved some heavy elements' by next to nothing, and Bi's in Bi₂Se₃ by over half."], "caution": "Some of these results are doubtful; see the notes after them.", "structure": {"cell": {"a": 5.67, "b": 9.816, "c": 5.668, "beta": 109.55}, "sites": [["Hf", "4i", 0.2434, 0, 0.7581], ["Hf", "8j", 0.2446, 0.1711, 0.2469], ["C", "2a", 0, 0, 0], ["C", "4g", 0, 0.3332, 0], ["C", "4h", 0, 0.1671, 0.5], ["O", "2d", 0, 0.5, 0.5]], "relaxed_in": "r²SCAN", "starting_structure": "a calculated one from the Alexandria database"}, "values": {"sites": {"Hf1": {"Vzz_1e21_V_per_m2": 22.8, "asymmetry": 0.06, "isotope": "177Hf", "quadrupole_coupling_size_MHz": 1855, "highest_NQR_line_MHz": 397}, "Hf2": {"Vzz_1e21_V_per_m2": 22.8, "asymmetry": 0.05, "isotope": "177Hf", "quadrupole_coupling_size_MHz": 1855, "highest_NQR_line_MHz": 397}, "C1": {"Vzz_1e21_V_per_m2": -0.95, "asymmetry": 0.42}, "C2": {"Vzz_1e21_V_per_m2": 0.51, "asymmetry": 0.19}, "C3": {"Vzz_1e21_V_per_m2": -0.21, "asymmetry": 0.28}, "O": {"Vzz_1e21_V_per_m2": -0.06, "asymmetry": 0.4, "Vzz_axis": "at 79° to its shortest bond (to Hf)", "isotope": "17O", "quadrupole_coupling_size_MHz": 0.036, "highest_NQR_line_MHz": 0.011}}}, "ground_state": {"method": "r²SCAN", "program": "dft", "energy_above_hull_meV_per_atom": 0, "magnetic_order": "none"}, "notes_on_the_results": {"notes": ["At O, a coarser mesh of k-points changes the gradient by 63%.", "By Löwdin's projections, O's p orbital along the axis of Vzz holds 1.66 electrons, and the two across it 1.66 each on average. These counts move charge from anions to cations, so they compare only between sites with like neighbours, and to about 0.03 electron. In our tests an imbalance of under 0.2 electron followed the gradient poorly.", "At Hf1, Hf2, C1, C2 and C3, a coarser mesh of k-points may change the gradient by up to a quarter, or by 0.04 × 10²¹ V/m² where it is small."]}, "run_times": {"this_property": ["r²SCAN single point with electric field gradients, 2 runs (12 atoms): 13 s (576 k-points) and 22 s (11×11×11 k-mesh) on 16 vCPUs (AMD EPYC).", "r²SCAN single point (12 atoms, 576 k-points): 19 s on 16 vCPUs (AMD EPYC).", "Together these used 14 vCPU-minutes."]}}